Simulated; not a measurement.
{"material": "amorphous SiO₂/largely crystalline HfO₂ with an oxide layer of 50% Ba and 50% Sr", "family": "dipole layers between amorphous silica and largely crystalline hafnia", "design": {"dopant": "Ba", "codopant": "Sr", "share": 50}, "added_cations_1e14_per_cm2": {"Ba": 3.63, "Sr": 3.63}, "method": "Learned potentials made this structure. NEP89 quenched the two films, and PET-MAD relaxed them, and then, with every mass set to 25 u, melted the middle of the stack at 5000 K, held it at 3200 K for 4.5 ps, cooled it to 1400 K in 9 ps and then to 100 K, and relaxed it. r²SCAN at 500 eV (PAW, Γ point, dipole correction) then relaxed it for up to 12 steps, towards 0.12 eV/Å. Atoms tagged 0 stayed where the potentials put them, and those tagged 2 moved as one body. The undoped stacks' and crystalline oxides' values were calculated beforehand in the DFT code, with the same PAW files. A threshold shift is the vacuum step of a blank, which is the same stack with a layer of HfO₂, less this stack's.", "check_against_measurements": "This method missed its check: for six elements, differences between mean shifts were 0.32 V off, where 0.25 was allowed and predicting no change gives 0.44. That supports a large change's direction, and not its size. The other quantities are unchecked. No measured shift was compared for Ba. Measured with Sr alone, in other stacks: the most negative of five caps of unknown dose (Kirsch et al., Applied Physics Letters, 2008), whose shifts were 0.25 to 0.6 V in size (Sivasubramani et al., VLSI Symposium 2007).", "limits": "There is no silicon channel, gate metal or fixed charge, and the layer was put at the interface by hand. The potentials have no explicit long-range electrostatics. PET-MAD's energies favour large dipoles more than r²SCAN's do, so it probably exaggerates differences between layers. The slab's free faces can set its gap. The melt's height is fixed by an assumed volume for each oxide, which the added thickness mostly repeats.", "note": "This is one small glass. Its step scatters from glass to glass by 0.6 to 1.2 V, depending on the layer, so only the mean of many is a prediction. A state's shares are as the DFT code divides it among the atoms, and another division would give other shares.", "zero_of_the_shifts": "The blank only adds HfO₂ to HfO₂, which should shift nothing, yet its vacuum step lies 0.26 ± 0.05 V from that of the stack with no layer, for an unknown cause. So the zero of these shifts is unsure by about that much, and those from the blank were mostly more negative than the measured ones.", "threshold_shift_of_all_cells_V": {"mean": -1.174, "standard_error": 0.09, "cells": 127, "mean_from_the_stack_with_no_layer": -0.912}, "r2SCAN": {"vacuum_step_hafnia_less_silica_eV": -0.451, "slab_gap_eV": 3.934, "highest_filled_state_shares": {"O": 0.95, "Si": 0.0, "Hf": 0.05, "Ba": 0.0, "Sr": 0.0}, "lowest_empty_state_shares": {"O": 0.56, "Si": 0.03, "Hf": 0.11, "Ba": 0.1, "Sr": 0.19}, "threshold_shift_V": -1.473, "largest_force_left_eV_per_angstrom": 0.11, "dopants": {"Ba": {"effective_coordination_number": 5.29, "oxygen_bond_angstrom": 2.687, "share_of_its_oxygens_on_Si": 0.84, "share_of_its_oxygens_on_Hf": 0.53}, "Sr": {"effective_coordination_number": 5.65, "oxygen_bond_angstrom": 2.554, "share_of_its_oxygens_on_Si": 0.29, "share_of_its_oxygens_on_Hf": 0.88}}, "Si_O_Si_bridges": 39, "oxygens_on_one_Si": 18, "O_O_bonds": 0}, "structure_from_the_learned_potentials": {"cell_angstrom": [10.5, 10.5, 29.0], "elements": "O O O O O Si O Si O O O O Si O Si O Si O Si O O O O Si O Si Si Si O Si O O O Si O Si Si O Si Si O O Si O O Si O Si O O O O O O O Si Si O O O O Si O O O O O O Si O O Si O O O O Hf O Hf Hf Hf Hf O O O O O O O Hf O O O O O O Hf O Hf Hf O O O O O O Hf O O O O Hf O Hf O O O Hf O Hf O O O O Hf O O O O O Hf Hf Hf O O Hf Hf O O Hf O Hf Hf Hf Ba Ba Sr Ba O O Ba Sr O O O Sr O O Sr O", "tags": "1110100010101001100111111110100100011111110100100011001110100000010000101121112222212122212111212212111121221121212122222211221222121111121121121111111111111111", "positions_angstrom": [[7.064, 0.929, 9.471], [2.586, 7.802, 9.743], [4.319, 8.806, 12.806], [7.817, 4.798, 7.808], [10.104, 4.062, 12.096], [1.522, 1.25, 6.057], [5.402, 3.393, 7.551], [4.64, 0.647, 6.188], [6.487, 7.859, 11.5], [2.52, 8.545, 5.237], [4.1, 4.42, 9.671], [1.077, 5.396, 6.538], [5.678, 0.17, 9.144], [9.558, 6.74, 7.769], [8.636, 4.002, 6.652], [9.557, 0.815, 8.911], [5.758, 8.096, 12.976], [3.071, 0.876, 5.943], [10.462, 2.067, 8.41], [2.259, 0.126, 11.607], [1.378, 8.587, 13.516], [7.535, 6.788, 9.477], [4.752, 0.536, 10.448], [9.084, 3.715, 15.849], [8.788, 0.975, 11.5], [0.27, 8.312, 14.675], [3.12, 0.619, 10.348], [1.106, 8.886, 5.954], [9.826, 2.588, 14.948], [4.436, 5.568, 5.556], [0.708, 10.421, 5.494], [0.216, 2.853, 9.798], [4.964, 9.688, 5.554], [10.241, 6.297, 6.35], [1.336, 2.779, 5.451], [7.873, 9.024, 14.951], [3.048, 3.71, 10.71], [7.135, 8.116, 16.043], [4.242, 2.951, 13.587], [8.496, 0.381, 10.05], [1.714, 4.682, 10.602], [9.572, 5.246, 9.897], [2.011, 4.146, 6.084], [9.175, 8.267, 14.248], [1.316, 8.785, 7.581], [4.153, 4.334, 8.036], [2.76, 2.216, 10.214], [5.995, 3.208, 6.026], [0.04, 7.7, 5.572], [4.352, 5.691, 7.176], [5.71, 1.277, 15.992], [0.569, 6.923, 15.466], [7.597, 3.036, 5.921], [9.241, 5.176, 5.682], [2.791, 10.321, 9.007], [0.121, 4.252, 10.619], [7.099, 8.253, 10.044], [9.753, 3.099, 7.392], [8.387, 9.234, 10.148], [5.626, 4.54, 5.162], [3.855, 8.33, 7.476], [4.02, 8.399, 5.846], [4.667, 7.1, 5.11], [5.421, 1.825, 5.422], [1.115, 1.322, 7.602], [5.998, 9.059, 9.164], [2.792, 3.655, 7.437], [5.012, 0.698, 7.772], [2.661, 8.774, 8.498], [3.067, 4.83, 5.042], [5.75, 3.538, 13.429], [8.626, 5.834, 8.737], [3.44, 9.9, 15.477], [5.661, 0.473, 20.393], [2.301, 2.042, 23.957], [5.458, 8.311, 19.138], [3.989, 9.923, 19.72], [5.666, 5.61, 20.257], [7.551, 8.44, 23.53], [2.299, 5.853, 22.435], [0.55, 8.441, 23.533], [0.551, 3.189, 23.532], [7.551, 6.966, 22.142], [9.603, 1.24, 17.534], [0.55, 9.691, 21.948], [9.43, 0.772, 20.285], [0.551, 1.718, 22.142], [5.801, 7.294, 23.956], [0.551, 4.441, 21.95], [4.171, 6.672, 19.463], [9.298, 9.734, 23.903], [2.902, 8.283, 19.45], [2.455, 5.567, 20.264], [8.325, 8.594, 19.783], [9.299, 2.042, 23.956], [1.145, 3.021, 19.364], [4.051, 8.439, 23.533], [7.549, 1.717, 22.142], [3.743, 1.181, 16.25], [5.8, 5.853, 22.434], [9.884, 4.25, 17.206], [0.612, 6.425, 18.311], [4.027, 6.185, 17.62], [7.642, 6.021, 17.675], [2.3, 7.293, 23.958], [7.21, 10.029, 17.966], [5.799, 0.604, 22.432], [9.3, 7.292, 23.958], [8.814, 5.157, 15.086], [1.713, 1.34, 17.11], [4.048, 4.439, 21.951], [0.575, 1.056, 19.032], [7.55, 9.69, 21.946], [0.24, 0.941, 15.858], [4.048, 9.689, 21.949], [8.306, 0.059, 15.322], [2.298, 9.734, 23.906], [2.299, 0.604, 22.433], [0.55, 6.967, 22.143], [9.3, 0.605, 22.431], [5.8, 2.043, 23.957], [5.799, 4.485, 23.908], [0.693, 9.561, 18.762], [7.241, 1.96, 18.853], [7.55, 3.189, 23.533], [4.05, 1.717, 22.143], [9.495, 5.816, 20.271], [4.05, 6.966, 22.146], [7.548, 4.44, 21.949], [2.297, 4.484, 23.909], [10.196, 8.048, 19.399], [9.3, 5.854, 22.433], [7.565, 0.139, 19.835], [3.681, 3.114, 15.11], [4.06, 0.634, 18.139], [2.883, 10.164, 13.534], [7.435, 1.288, 16.98], [9.3, 4.483, 23.906], [2.404, 0.695, 20.27], [7.222, 7.976, 18.104], [5.801, 9.735, 23.905], [0.695, 4.889, 19.704], [9.606, 6.224, 16.759], [4.05, 3.189, 23.534], [7.774, 5.306, 12.669], [5.651, 5.192, 15.846], [7.587, 4.327, 19.479], [2.655, 6.919, 11.89], [3.403, 3.728, 12.302], [0.447, 9.461, 15.79], [6.863, 1.216, 13.25], [2.291, 8.142, 17.048], [1.508, 0.968, 14.241], [5.709, 6.648, 13.635], [9.312, 8.022, 17.604], [0.347, 1.767, 12.36], [6.781, 9.154, 13.715], [7.608, 3.195, 16.247], [3.621, 2.89, 19.964], [4.176, 1.323, 13.331]]}, "structure_after_r2SCAN": {"cell_angstrom": [10.5, 10.5, 29.0], "elements": "O O O O O Si O Si O O O O Si O Si O Si O Si O O O O Si O Si Si Si O Si O O O Si O Si Si O Si Si O O Si O O Si O Si O O O O O O O Si Si O O O O Si O O O O O O Si O O Si O O O O Hf O Hf Hf Hf Hf O O O O O O O Hf O O O O O O Hf O Hf Hf O O O O O O Hf O O O O Hf O Hf O O O Hf O Hf O O O O Hf O O O O O Hf Hf Hf O O Hf Hf O O Hf O Hf Hf Hf Ba Ba Sr Ba O O Ba Sr O O O Sr O O Sr O", "tags": "1110100010101001100111111110100100011111110100100011001110100000010000101121112222212122212111212212111121221121212122222211221222121111121121121111111111111111", "positions_angstrom": [[7.098, 0.928, 9.456], [2.612, 7.796, 9.735], [4.524, 8.875, 12.795], [7.817, 4.798, 7.808], [10.083, 4.002, 12.069], [1.522, 1.25, 6.057], [5.402, 3.393, 7.551], [4.64, 0.647, 6.188], [6.609, 7.879, 11.499], [2.52, 8.545, 5.237], [4.108, 4.446, 9.665], [1.077, 5.396, 6.538], [5.713, 0.172, 9.133], [9.558, 6.74, 7.769], [8.636, 4.002, 6.652], [9.567, 0.817, 8.89], [5.969, 8.206, 12.997], [3.071, 0.876, 5.943], [10.462, 2.067, 8.41], [2.359, 0.151, 11.614], [1.651, 8.626, 13.465], [7.543, 6.79, 9.465], [4.779, 0.542, 10.413], [9.354, 3.757, 15.65], [8.856, 0.954, 11.486], [0.533, 8.359, 14.61], [3.156, 0.636, 10.321], [1.106, 8.886, 5.954], [10.126, 2.612, 14.796], [4.436, 5.568, 5.556], [0.708, 10.421, 5.494], [0.257, 2.863, 9.775], [4.964, 9.688, 5.554], [10.241, 6.297, 6.35], [1.336, 2.779, 5.451], [8.162, 9.117, 14.854], [3.067, 3.721, 10.712], [7.447, 8.21, 15.961], [4.392, 3.019, 13.542], [8.528, 0.378, 10.043], [1.726, 4.691, 10.64], [9.58, 5.241, 9.892], [2.011, 4.146, 6.084], [9.45, 8.359, 14.13], [1.316, 8.785, 7.581], [4.153, 4.334, 8.036], [2.798, 2.235, 10.188], [5.995, 3.208, 6.026], [0.04, 7.7, 5.572], [4.352, 5.691, 7.176], [5.98, 1.31, 15.936], [0.824, 6.962, 15.377], [7.597, 3.036, 5.921], [9.241, 5.176, 5.682], [2.78, 10.324, 8.998], [0.136, 4.246, 10.615], [7.15, 8.27, 10.023], [9.753, 3.099, 7.392], [8.445, 9.232, 10.087], [5.626, 4.54, 5.162], [3.855, 8.33, 7.476], [4.02, 8.399, 5.846], [4.667, 7.1, 5.11], [5.421, 1.825, 5.422], [1.115, 1.322, 7.602], [6.027, 9.059, 9.156], [2.792, 3.655, 7.437], [5.012, 0.698, 7.772], [2.661, 8.774, 8.498], [3.067, 4.83, 5.042], [5.856, 3.692, 13.34], [8.626, 5.834, 8.737], [3.696, 9.97, 15.451], [6.023, 0.571, 20.334], [2.662, 2.166, 23.902], [5.796, 8.426, 19.069], [4.34, 10.033, 19.674], [6.023, 5.731, 20.188], [7.912, 8.564, 23.475], [2.66, 5.977, 22.38], [0.912, 8.565, 23.478], [0.912, 3.313, 23.477], [7.912, 7.09, 22.087], [9.881, 1.309, 17.494], [0.911, 9.815, 21.893], [9.76, 0.902, 20.226], [0.912, 1.842, 22.087], [6.163, 7.418, 23.901], [0.912, 4.565, 21.894], [4.522, 6.788, 19.402], [9.66, 9.858, 23.848], [3.257, 8.4, 19.377], [2.816, 5.682, 20.199], [8.636, 8.674, 19.711], [9.661, 2.166, 23.901], [1.479, 3.12, 19.288], [4.412, 8.563, 23.478], [7.911, 1.841, 22.087], [4.008, 1.249, 16.218], [6.161, 5.977, 22.379], [10.119, 4.241, 17.032], [0.914, 6.432, 18.218], [4.356, 6.283, 17.568], [7.94, 6.081, 17.59], [2.661, 7.417, 23.903], [7.559, 10.109, 17.902], [6.161, 0.728, 22.377], [9.662, 7.416, 23.902], [9.081, 5.223, 14.948], [1.976, 1.339, 17.071], [4.41, 4.563, 21.896], [0.918, 1.116, 18.986], [7.911, 9.814, 21.891], [0.475, 0.979, 15.823], [4.41, 9.813, 21.894], [8.625, 0.132, 15.262], [2.659, 9.858, 23.851], [2.661, 0.728, 22.378], [0.912, 7.091, 22.088], [9.662, 0.729, 22.376], [6.161, 2.168, 23.902], [6.161, 4.609, 23.853], [0.984, 9.608, 18.731], [7.529, 2.078, 18.774], [7.911, 3.313, 23.478], [4.412, 1.841, 22.088], [9.85, 5.956, 20.216], [4.411, 7.09, 22.091], [7.909, 4.564, 21.894], [2.658, 4.608, 23.854], [10.477, 8.064, 19.314], [9.662, 5.978, 22.378], [7.92, 0.214, 19.78], [3.891, 3.16, 15.088], [4.38, 0.805, 18.117], [3.11, 10.234, 13.512], [7.714, 1.371, 16.943], [9.661, 4.607, 23.851], [2.74, 0.799, 20.211], [7.538, 8.059, 18.013], [6.162, 9.859, 23.85], [1.064, 4.975, 19.689], [9.886, 6.225, 16.674], [4.412, 3.313, 23.478], [7.887, 5.427, 12.58], [5.932, 5.224, 15.807], [7.932, 4.43, 19.453], [2.898, 6.939, 11.885], [3.465, 3.746, 12.292], [0.712, 9.503, 15.73], [7.126, 1.441, 13.389], [2.566, 8.202, 17.002], [1.753, 1.032, 14.212], [5.932, 6.788, 13.717], [9.618, 8.044, 17.523], [0.441, 1.738, 12.375], [7.035, 9.282, 13.646], [7.874, 3.176, 15.949], [3.998, 2.986, 19.899], [4.404, 1.393, 13.282]]}, "run_times": ["melt and quench of 2 cells with the learned potential PET-MAD, 64 runs (160 atoms): 2,020 to 5,320 s each on 4 vCPUs (AMD EPYC, Intel Xeon).", "r²SCAN relaxation, 127 runs (160 atoms): 115 to 1,219 s each on 16 vCPUs (AMD EPYC, Intel Xeon).", "HSE06 single point, 4 runs (160 atoms): 393 to 486 s each on 16 vCPUs (AMD EPYC)."]}